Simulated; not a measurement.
{"formula": "Ni3InN", "space_group": "Pm-3m", "property": "Seebeck coefficient against doping and temperature", "of": {"carriers": "holes"}, "method": {"name": "Boltzmann equation at a constant relaxation time, on HSE06's bands with spin–orbit coupling, as our own script fitted them to its levels and r²SCAN's", "program": "The DFT code and BoltzTraP2 26.3.1", "known_error": "In our tests on five undoped semimetals at 300 K, it had the wrong sign in two, and missed the measured coefficients by 8 to 79 μV/K, while it gave another, Fe₂VAl, a false gap of about 1 eV. In later tests with the DFT code on ScAs and WSi₂, whose bands overlap by over 1 eV, it had the right signs, and missed their small coefficients by up to 7 μV/K. Our only test on a doped crystal whose bands overlap by over 0.1 eV in r²SCAN was Cu₃SbSe₄, which is really a semiconductor, and there it missed measured coefficients by up to 370 μV/K."}, "notes": ["BoltzTraP2 interpolated the bands from 674 k-points that symmetry leaves distinct, and misses further points near the edges by about 2 meV.", "Each mass is that of one parabolic band with as many holes and the same conductivity or Seebeck coefficient. Those are of the holes alone, and count the undoped crystal's own among them.", "While one sign of carrier conducts, the coefficient depends on how the relaxation time changes with energy, and not on its length. The second set of values has scattering in proportion to the density of states, which in doped crystals missed measurements by more, nearly always falling short, and sometimes had the wrong sign. Among undoped semimetals it had the measured sign in CoSi, NbP, NbAs, TaAs and ScAs, but on r²SCAN's bands not in Fe₂VAl.", "Doping only moves the Fermi level in the static crystal's bands, which is crude at 10²¹ per cm³. Phonon drag and polarons are left out, and whether the crystal can be so doped or so heated isn't calculated."], "caution": "Some of these results are doubtful; see the notes after them.", "structure": {"cell": {"a": 3.837}, "sites": [["Ni", "3c", 0, 0.5, 0.5], ["In", "1a", 0, 0, 0], ["N", "1b", 0.5, 0.5, 0.5]], "relaxed_in": "r²SCAN", "starting_structure": "a calculated one from the Materials Project"}, "values": {"net_doping_per_cm3": [1e+18, 1e+19, 1e+20, 1e+21], "seebeck_coefficient_microvolt_per_K": {"300 K": [8, 8, 8, 9], "600 K": [15, 15, 15, 16], "900 K": [20, 20, 20, 21]}, "seebeck_coefficient_with_scattering_by_density_of_states_microvolt_per_K": {"300 K": [-2, -2, -2, -2], "600 K": [-4, -4, -4, -5], "900 K": [-8, -8, -8, -9]}, "conductivity_over_relaxation_time_1e18_per_ohm_m_s": {"300 K": [300, 300, 300, 320], "600 K": [300, 300, 300, 320], "900 K": [300, 300, 310, 320]}, "undoped_seebeck_coefficient_microvolt_per_K": {"300 K": 8, "600 K": 15, "900 K": 20}, "undoped_seebeck_coefficient_with_scattering_by_density_of_states_microvolt_per_K": {"300 K": -2, "600 K": -4, "900 K": -8}, "undoped_conductivity_over_relaxation_time_1e18_per_ohm_m_s": {"300 K": 300, "600 K": 300, "900 K": 300}, "undoped_carriers_of_each_sign_per_cm3": {"300 K": 2e+21, "600 K": 2.1e+21, "900 K": 2.2e+21}, "fermi_level_below_the_valence_band_top_eV": {"300 K": [0.48, 0.49, 0.49, 0.55], "600 K": [0.48, 0.48, 0.49, 0.54], "900 K": [0.47, 0.47, 0.48, 0.53]}, "conductivity_mass_in_electron_masses": {"300 K": [0.32, 0.32, 0.33, 0.35], "600 K": [0.33, 0.33, 0.33, 0.36], "900 K": [0.35, 0.35, 0.35, 0.38]}, "seebeck_mass_in_electron_masses": {"300 K": [1.3, 1.3, 1.3, 1.4], "600 K": [1.3, 1.3, 1.3, 1.4], "900 K": [1.3, 1.3, 1.3, 1.3]}, "highest_power_factor_over_relaxation_time_1e10_W_per_m_K2_s": {"300 K": 2.3, "600 K": 8.2, "900 K": 15}, "doping_at_that_power_factor_per_cm3": {"300 K": 1e+21, "600 K": 1e+21, "900 K": 1e+21}, "seebeck_coefficient_at_that_power_factor_microvolt_per_K": {"300 K": 9, "600 K": 16, "900 K": 21}, "overlap_of_these_bands_eV": 0.98}, "ground_state": {"method": "r²SCAN", "program": "dft", "energy_above_hull_meV_per_atom": 0, "magnetic_order": "none"}, "notes_on_the_results": {"notes": ["The bands are r²SCAN's, corrected by a fit to HSE06's own levels at 59 k-points. Near the edges the fit misses a point that is left out of it by about 18 meV, on average.", "The bands have an overlap of 0.98 eV, against an overlap of 0.52 eV in r²SCAN with spin–orbit coupling. A narrow gap or an overlap can change much with the method, and these results with it.", "Within 0.3 eV of their top, the valence bands have maxima at a point near k = (0.5, 0.27, 0.27) (12 valleys). Here k is in the reciprocal axes of the conventional cell. Valleys with a barrier of under 15 meV between them count as one.", "If the real crystal has a gap, even HSE06 may leave it too narrow or closed, since the structure was relaxed without one, which can move the bonds that set it.", "The undoped crystal's own electrons and holes change the coefficient by 10 μV/K or more up to 10²¹ per cm³ at 300 K, up to 10²¹ at 600 K and up to 10²¹ at 900 K, and the second set's often at heavier doping and lower temperature too. Those values hang on the overlap, and on giving electrons and holes the same relaxation time.", "The undoped values hang on the overlap, and the coefficient above all on the assumption that electrons and holes have the same relaxation time. At 300, 600 and 900 K the two sets disagree even in its sign, so the bands alone don't settle it.", "The highest power factor is sought among the dopings of 10¹⁷ to 10²¹ per cm³ that give the coefficient the carriers' own sign, and leave the Fermi level within 0.5 eV of the overlap. At 300, 600 and 900 K it is still rising at one of those limits. At 300, 600 and 900 K its coefficient is under 100 μV/K in size, so the carriers' own conduction of heat would leave a poor thermoelectric."]}, "run_times": {"this_property": ["r²SCAN+SOC single point with band energies, 4 runs (5 atoms, 11×11×11 k-mesh): from 12 s (bands at 12 k-points) to 16 s (bands at 30 k-points) on 4 vCPUs (AMD EPYC), summing to 57 s.", "r²SCAN+SOC single point with band energies, 5 runs (5 atoms, 11×11×11 k-mesh): from 9 s (bands at 90 k-points) to 14 s (bands at 170 k-points) on 16 vCPUs (AMD EPYC), summing to 59 s.", "Gaussian-process model of a hybrid's correction to the bands, 4 runs: 2 to 3 s each on 4 vCPUs (AMD EPYC), summing to 9 s.", "HSE06+SOC single point with band energies, 3 runs (5 atoms, 5×5×5 k-mesh, light settings): from 4.1 min (bands at 15 k-points) to 6.6 min (bands at 19 k-points) on 16 vCPUs (AMD EPYC), summing to 16 min.", "BoltzTraP2, band interpolation and Boltzmann transport (5 atoms, 7 bands, 674 irreducible k-points): 42 s on 4 vCPUs (AMD EPYC).", "BoltzTraP2, band interpolation and search for valleys (5 atoms, 7 bands, 674 irreducible k-points): 36 s on 4 vCPUs (AMD EPYC).", "Together these used 4.6 vCPU-hours."]}}